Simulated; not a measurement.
{"material": "amorphous Al₀.₇Zr₀.₃O₁.₂N₀.₃ on 4H-SiC", "family": "amorphous insulators on GaN and silicon carbide", "design": {"channel": "4H-SiC", "host": "Al", "guest": "Zr", "share": 0.3, "nitrogen": 0.2}, "what": "one periodic stack of amorphous Al₀.₇Zr₀.₃O₁.₂N₀.₃ and 4H-SiC(0001), with two interfaces", "formula": "Al31Zr13C120H24N15O62Si120", "method": "Quenched from the melt with the learned potential PET-MAD, and partly relaxed in r²SCAN with the channel's inner planes held. The barriers use this stack's line-up, HSE06 edges for the channel, and dielectric-dependent PBE0 edges for the vibrating glass. The channel is two mirrored halves, whose backs are capped with hydrogen and face each other across a gap.", "check_against_measurements": {"summary": "Barriers for holes were compared with 18 photoemission values from three groups, mostly of simple oxides on GaN. A change of insulator within one group's values was 0.63 eV off, against 1.03 eV for predicting no change, but among the metal oxides alone it was hardly better than predicting no change. Barriers for electrons failed the same check (1.6 eV off, no better than no change), and oxynitrides, the interface's own dipole and the other properties are unchecked.", "properties": {"barrier for holes": {"bar": "missed, with an error in a change of 0.63 eV, where 0.5 was allowed and predicting no change gives 1.03", "least_change_taken_as_resolved": "0.65 eV"}}, "failed": {"barrier for electrons": "an error in a change of 1.63 eV, against a bar of 0.50 and 1.60 for predicting no change"}}, "known_limit": "Against 12 measured cases on GaN and SiC, ten of this method's conduction edges were within about 0.8 eV, as often high as low. MgO's was about 3 eV too low, and that of an oxide of Al and Ti 1.5 eV too high. So a change in the barrier for electrons between insulators was no better than predicting none.", "caveats": ["By our own rule, a cell is partly crystallised if its cations' strongest Bragg peak is over half a perfect crystal's. Glassy ones have 0.15 to 0.4 of it, and some lie between.", "The hybrid's gaps of these glasses can miss those of real films by about 2 eV either way. Silica's is 9.9 eV against a measured 8.9 (Afanas'ev and Stesmans, 2000), and MgO's barriers on GaN are 2.3 eV for holes and 0.1 for electrons, against a measured 1.2 and 2.8 (Supardan and colleagues, 2019)."], "against_photoemission": "This very pair wasn't compared. In the check's Al₂O₃ on 4H-SiC, the insulator's conduction edge over the channel's valence edge is 0.82 eV below one group's measured value, and the barrier for holes is 0.71 eV above one group's measured value. Nitrogen moves the valence edge, and this design may miss by another amount.", "quench_ps": 13.8, "partly_crystallised": false, "strongest_bragg_peak_of_the_cations": 0.381, "barriers_ev": {"electrons": 0.754, "holes": 1.291}, "r2scan_gap_at_one_k_point_ev": 2.314, "largest_force_left_ev_angstrom": 0.342, "structure_from_learned_potential": {"lattice_angstrom": [[9.228, 5.328, 0.0], [-9.228, 5.328, 0.0], [0.0, 0.0, 45.314]], "sites_fractional": [["Si", 0.0026, 0.5076, 0.604], ["Si", 0.1687, 0.8385, 0.6026], ["Si", 0.006, 0.0069, 0.6052], ["Si", 0.1722, 0.3445, 0.6062], ["Si", 0.3356, 0.672, 0.6064], ["Si", 0.3353, 0.1741, 0.6035], ["Si", 0.5027, 0.5098, 0.6041], ["Si", 0.6725, 0.8458, 0.6055], ["Si", 0.502, 0.0058, 0.6039], ["Si", 0.6707, 0.3388, 0.6043], ["Si", 0.8338, 0.6721, 0.6059], ["Si", 0.8346, 0.1738, 0.6056], ["C", 0.1697, 0.671, 0.5907], ["C", 0.3355, 0.0067, 0.5905], ["C", 0.1692, 0.1753, 0.5914], ["C", 0.3357, 0.5067, 0.5908], ["C", 0.5013, 0.8383, 0.5913], ["C", 0.5037, 0.3406, 0.5914], ["C", 0.6695, 0.675, 0.5914], ["C", 0.8396, 0.0094, 0.5916], ["C", 0.6686, 0.1715, 0.5906], ["C", 0.8355, 0.5055, 0.591], ["C", 0.0007, 0.8378, 0.5908], ["C", 0.0029, 0.3394, 0.5922], ["Si", 0.1673, 0.667, 0.5491], ["Si", 0.3337, 0.0011, 0.5488], ["Si", 0.1667, 0.1683, 0.5493], ["Si", 0.3336, 0.5013, 0.5493], ["Si", 0.5, 0.8336, 0.5495], ["Si", 0.5007, 0.3347, 0.5492], ["Si", 0.6672, 0.6683, 0.5495], ["Si", 0.8344, 0.0016, 0.5496], ["Si", 0.6671, 0.1672, 0.549], ["Si", 0.8337, 0.5011, 0.5492], ["Si", 0.9994, 0.8337, 0.5492], ["Si", 0.0006, 0.334, 0.5496], ["C", 0.1667, 0.5, 0.5354], ["C", 0.3333, 0.8333, 0.5354], ["C", 0.1667, 1.0, 0.5354], ["C", 0.3333, 0.3333, 0.5354], ["C", 0.5, 0.6667, 0.5354], ["C", 0.5, 0.1667, 0.5354], ["C", 0.6667, 0.5, 0.5354], ["C", 0.8333, 0.8333, 0.5354], ["C", 0.6667, 1.0, 0.5354], ["C", 0.8333, 0.3333, 0.5354], ["C", 0.0, 0.6667, 0.5354], ["C", 0.0, 0.1667, 0.5354], ["Si", 0.1667, 0.5, 0.4936], ["Si", 0.3333, 0.8333, 0.4936], ["Si", 0.1667, 1.0, 0.4936], ["Si", 0.3333, 0.3333, 0.4936], ["Si", 0.5, 0.6667, 0.4936], ["Si", 0.5, 0.1667, 0.4936], ["Si", 0.6667, 0.5, 0.4936], ["Si", 0.8333, 0.8333, 0.4936], ["Si", 0.6667, 1.0, 0.4936], ["Si", 0.8333, 0.3333, 0.4936], ["Si", 0.0, 0.6667, 0.4936], ["Si", 0.0, 0.1667, 0.4936], ["C", 0.1667, 0.6667, 0.4797], ["C", 0.3333, 0.0, 0.4797], ["C", 0.1667, 0.1667, 0.4797], ["C", 0.3333, 0.5, 0.4797], ["C", 0.5, 0.8333, 0.4797], ["C", 0.5, 0.3333, 0.4797], ["C", 0.6667, 0.6667, 0.4797], ["C", 0.8333, 0.0, 0.4797], ["C", 0.6667, 0.1667, 0.4797], ["C", 0.8333, 0.5, 0.4797], ["C", 0.0, 0.8333, 0.4797], ["C", 0.0, 0.3333, 0.4797], ["Si", 0.1667, 0.6667, 0.4381], ["Si", 0.3333, 0.0, 0.4381], ["Si", 0.1667, 0.1667, 0.4381], ["Si", 0.3333, 0.5, 0.4381], ["Si", 0.5, 0.8333, 0.4381], ["Si", 0.5, 0.3333, 0.4381], ["Si", 0.6667, 0.6667, 0.4381], ["Si", 0.8333, 0.0, 0.4381], ["Si", 0.6667, 0.1667, 0.4381], ["Si", 0.8333, 0.5, 0.4381], ["Si", 0.0, 0.8333, 0.4381], ["Si", 0.0, 0.3333, 0.4381], ["C", 1.0, 0.5, 0.4243], ["C", 0.1667, 0.8333, 0.4243], ["C", 0.0, 0.0, 0.4243], ["C", 0.1667, 0.3333, 0.4243], ["C", 0.3333, 0.6667, 0.4243], ["C", 0.3333, 0.1667, 0.4243], ["C", 0.5, 0.5, 0.4243], ["C", 0.6667, 0.8333, 0.4243], ["C", 0.5, 1.0, 0.4243], ["C", 0.6667, 0.3333, 0.4243], ["C", 0.8333, 0.6667, 0.4243], ["C", 0.8333, 0.1667, 0.4243], ["Si", 1.0, 0.5, 0.3825], ["Si", 0.1667, 0.8333, 0.3825], ["Si", 0.0, 0.0, 0.3825], ["Si", 0.1667, 0.3333, 0.3825], ["Si", 0.3333, 0.6667, 0.3825], ["Si", 0.3333, 0.1667, 0.3825], ["Si", 0.5, 0.5, 0.3825], ["Si", 0.6667, 0.8333, 0.3825], ["Si", 0.5, 1.0, 0.3825], ["Si", 0.6667, 0.3333, 0.3825], ["Si", 0.8333, 0.6667, 0.3825], ["Si", 0.8333, 0.1667, 0.3825], ["C", 0.1667, 0.6667, 0.3686], ["C", 0.3333, 0.0, 0.3686], ["C", 0.1667, 0.1667, 0.3686], ["C", 0.3333, 0.5, 0.3686], ["C", 0.5, 0.8333, 0.3686], ["C", 0.5, 0.3333, 0.3686], ["C", 0.6667, 0.6667, 0.3686], ["C", 0.8333, 0.0, 0.3686], ["C", 0.6667, 0.1667, 0.3686], ["C", 0.8333, 0.5, 0.3686], ["C", 0.0, 0.8333, 0.3686], ["C", 0.0, 0.3333, 0.3686], ["H", 0.1667, 0.6667, 0.345], ["H", 0.3333, 0.0, 0.345], ["H", 0.1667, 0.1667, 0.345], ["H", 0.3333, 0.5, 0.345], ["H", 0.5, 0.8333, 0.345], ["H", 0.5, 0.3333, 0.345], ["H", 0.6667, 0.6667, 0.345], ["H", 0.8333, 0.0, 0.345], ["H", 0.6667, 0.1667, 0.345], ["H", 0.8333, 0.5, 0.345], ["H", 0.0, 0.8333, 0.345], ["H", 0.0, 0.3333, 0.345], ["Si", 0.9976, 0.4979, 0.0003], ["Si", 0.1597, 0.8295, 0.9993], ["Si", 0.9972, 0.9976, 0.9998], ["Si", 0.167, 0.3319, 0.9992], ["Si", 0.331, 0.6669, 0.9993], ["Si", 0.3321, 0.1651, 0.9993], ["Si", 0.4958, 0.4962, 0.0022], ["Si", 0.6627, 0.8288, 0.9994], ["Si", 0.4988, 0.9988, 0.9989], ["Si", 0.6677, 0.3324, 0.9989], ["Si", 0.8277, 0.6649, 0.0024], ["Si", 0.8324, 0.1592, 0.9976], ["C", 0.1637, 0.6653, 0.0137], ["C", 0.3297, 0.9963, 0.0125], ["C", 0.1641, 0.1637, 0.0137], ["C", 0.331, 0.4999, 0.0141], ["C", 0.4986, 0.8325, 0.0132], ["C", 0.5004, 0.3308, 0.0139], ["C", 0.6618, 0.6636, 0.015], ["C", 0.8304, 0.9957, 0.0134], ["C", 0.6679, 0.1656, 0.0126], ["C", 0.8315, 0.4989, 0.014], ["C", 0.9967, 0.8318, 0.0142], ["C", 0.9975, 0.3295, 0.0123], ["Si", 0.1663, 0.6667, 0.0554], ["Si", 0.3326, 0.9992, 0.0549], ["Si", 0.1661, 0.1661, 0.0553], ["Si", 0.3327, 0.5001, 0.0556], ["Si", 0.4999, 0.8334, 0.0551], ["Si", 0.5003, 0.3326, 0.0556], ["Si", 0.6656, 0.6664, 0.0562], ["Si", 0.8328, 0.9996, 0.0552], ["Si", 0.6672, 0.1665, 0.0548], ["Si", 0.8328, 0.4995, 0.0557], ["Si", 1.0, 0.8336, 0.0558], ["Si", 0.9993, 0.3321, 0.0549], ["C", 0.1667, 0.5, 0.0693], ["C", 0.3333, 0.8333, 0.0693], ["C", 0.1667, 1.0, 0.0693], ["C", 0.3333, 0.3333, 0.0693], ["C", 0.5, 0.6667, 0.0693], ["C", 0.5, 0.1667, 0.0693], ["C", 0.6667, 0.5, 0.0693], ["C", 0.8333, 0.8333, 0.0693], ["C", 0.6667, 1.0, 0.0693], ["C", 0.8333, 0.3333, 0.0693], ["C", 0.0, 0.6667, 0.0693], ["C", 0.0, 0.1667, 0.0693], ["Si", 0.1667, 0.5, 0.1111], ["Si", 0.3333, 0.8333, 0.1111], ["Si", 0.1667, 1.0, 0.1111], ["Si", 0.3333, 0.3333, 0.1111], ["Si", 0.5, 0.6667, 0.1111], ["Si", 0.5, 0.1667, 0.1111], ["Si", 0.6667, 0.5, 0.1111], ["Si", 0.8333, 0.8333, 0.1111], ["Si", 0.6667, 1.0, 0.1111], ["Si", 0.8333, 0.3333, 0.1111], ["Si", 0.0, 0.6667, 0.1111], ["Si", 0.0, 0.1667, 0.1111], ["C", 0.1667, 0.6667, 0.125], ["C", 0.3333, 0.0, 0.125], ["C", 0.1667, 0.1667, 0.125], ["C", 0.3333, 0.5, 0.125], ["C", 0.5, 0.8333, 0.125], ["C", 0.5, 0.3333, 0.125], ["C", 0.6667, 0.6667, 0.125], ["C", 0.8333, 0.0, 0.125], ["C", 0.6667, 0.1667, 0.125], ["C", 0.8333, 0.5, 0.125], ["C", 0.0, 0.8333, 0.125], ["C", 0.0, 0.3333, 0.125], ["Si", 0.1667, 0.6667, 0.1667], ["Si", 0.3333, 0.0, 0.1667], ["Si", 0.1667, 0.1667, 0.1667], ["Si", 0.3333, 0.5, 0.1667], ["Si", 0.5, 0.8333, 0.1667], ["Si", 0.5, 0.3333, 0.1667], ["Si", 0.6667, 0.6667, 0.1667], ["Si", 0.8333, 0.0, 0.1667], ["Si", 0.6667, 0.1667, 0.1667], ["Si", 0.8333, 0.5, 0.1667], ["Si", 0.0, 0.8333, 0.1667], ["Si", 0.0, 0.3333, 0.1667], ["C", 1.0, 0.5, 0.1805], ["C", 0.1667, 0.8333, 0.1805], ["C", 0.0, 0.0, 0.1805], ["C", 0.1667, 0.3333, 0.1805], ["C", 0.3333, 0.6667, 0.1805], ["C", 0.3333, 0.1667, 0.1805], ["C", 0.5, 0.5, 0.1805], ["C", 0.6667, 0.8333, 0.1805], ["C", 0.5, 1.0, 0.1805], ["C", 0.6667, 0.3333, 0.1805], ["C", 0.8333, 0.6667, 0.1805], ["C", 0.8333, 0.1667, 0.1805], ["Si", 1.0, 0.5, 0.2223], ["Si", 0.1667, 0.8333, 0.2223], ["Si", 0.0, 0.0, 0.2223], ["Si", 0.1667, 0.3333, 0.2223], ["Si", 0.3333, 0.6667, 0.2223], ["Si", 0.3333, 0.1667, 0.2223], ["Si", 0.5, 0.5, 0.2223], ["Si", 0.6667, 0.8333, 0.2223], ["Si", 0.5, 1.0, 0.2223], ["Si", 0.6667, 0.3333, 0.2223], ["Si", 0.8333, 0.6667, 0.2223], ["Si", 0.8333, 0.1667, 0.2223], ["C", 0.1667, 0.6667, 0.2362], ["C", 0.3333, 0.0, 0.2362], ["C", 0.1667, 0.1667, 0.2362], ["C", 0.3333, 0.5, 0.2362], ["C", 0.5, 0.8333, 0.2362], ["C", 0.5, 0.3333, 0.2362], ["C", 0.6667, 0.6667, 0.2362], ["C", 0.8333, 0.0, 0.2362], ["C", 0.6667, 0.1667, 0.2362], ["C", 0.8333, 0.5, 0.2362], ["C", 0.0, 0.8333, 0.2362], ["C", 0.0, 0.3333, 0.2362], ["H", 0.1667, 0.6667, 0.2598], ["H", 0.3333, 0.0, 0.2598], ["H", 0.1667, 0.1667, 0.2598], ["H", 0.3333, 0.5, 0.2598], ["H", 0.5, 0.8333, 0.2598], ["H", 0.5, 0.3333, 0.2598], ["H", 0.6667, 0.6667, 0.2598], ["H", 0.8333, 0.0, 0.2598], ["H", 0.6667, 0.1667, 0.2598], ["H", 0.8333, 0.5, 0.2598], ["H", 0.0, 0.8333, 0.2598], ["H", 0.0, 0.3333, 0.2598], ["Al", 0.1759, 0.3495, 0.7717], ["Al", 0.4507, 0.3724, 0.7691], ["Al", 0.1896, 0.2238, 0.8895], ["O", 0.3408, 0.1852, 0.964], ["O", 0.9857, 0.9788, 0.963], ["Al", 0.3493, 0.355, 0.6629], ["Zr", 0.1627, 0.1152, 0.8284], ["O", 0.2328, 0.7973, 0.9018], ["Al", 0.1537, 0.5185, 0.6662], ["N", 0.255, 0.2434, 0.7905], ["O", 0.4976, 0.5144, 0.641], ["O", 0.0152, 0.6521, 0.7358], ["O", 0.8052, 0.3201, 0.8144], ["N", 0.7771, 0.7315, 0.7968], ["Zr", 0.8152, 0.6679, 0.886], ["O", 0.9917, 0.5017, 0.9639], ["O", 0.661, 0.1733, 0.6839], ["N", 0.6795, 0.8636, 0.6429], ["O", 0.5094, 0.3471, 0.6797], ["O", 0.3487, 0.4635, 0.7529], ["O", 0.508, 0.0077, 0.9632], ["Zr", 0.7137, 0.2738, 0.8662], ["O", 0.1416, 0.4469, 0.7989], ["O", 0.3358, 0.326, 0.9107], ["O", 0.822, 0.1836, 0.6419], ["O", 0.3626, 0.2359, 0.7395], ["O", 0.3325, 0.1817, 0.6402], ["O", 0.4954, 0.4955, 0.9649], ["O", 0.5283, 0.1242, 0.8969], ["Zr", 0.3002, 0.4971, 0.8331], ["O", 0.2237, 0.0892, 0.8715], ["Al", 0.5057, 0.1791, 0.6684], ["Al", 0.1267, 0.8089, 0.7139], ["O", 0.6104, 0.3851, 0.7912], ["Zr", 0.5292, 0.6249, 0.7264], ["O", 0.5051, 0.8584, 0.685], ["Al", 0.6755, 0.0205, 0.6675], ["Al", 0.2764, 0.3178, 0.7182], ["O", 0.7254, 0.9893, 0.9118], ["Al", 0.8412, 0.4521, 0.9394], ["O", 0.7992, 0.3697, 0.7495], ["Al", 0.9118, 0.4732, 0.7205], ["O", 0.6173, 0.5294, 0.7496], ["O", 0.8399, 0.0399, 0.6909], ["O", 0.3417, 0.8541, 0.7895], ["Al", 0.7621, 0.5795, 0.7778], ["N", 0.0332, 0.8576, 0.6865], ["Al", 0.3359, 0.332, 0.9477], ["N", 0.9993, 0.1623, 0.9004], ["O", 0.9069, 0.867, 0.9143], ["O", 0.3514, 0.4774, 0.6949], ["Al", 0.183, 0.1175, 0.756], ["O", 0.3378, 0.0149, 0.6804], ["O", 0.9435, 0.3699, 0.8618], ["Al", 0.8243, 0.3323, 0.6669], ["Al", 0.6464, 0.7205, 0.8234], ["Al", 0.709, 0.286, 0.7816], ["N", 0.9913, 0.3771, 0.6933], ["Al", 0.5184, 0.7127, 0.6624], ["O", 0.3205, 0.6729, 0.9636], ["Al", 0.3899, 0.0881, 0.871], ["O", 0.1713, 0.8366, 0.6389], ["O", 0.2039, 0.2, 0.686], ["N", 0.6499, 0.6736, 0.6884], ["O", 0.6509, 0.5977, 0.9125], ["O", 0.0996, 0.9148, 0.8099], ["Al", 0.9743, 0.8068, 0.9442], ["Al", 0.8942, 0.0305, 0.9331], ["Al", 0.3433, 0.8487, 0.6653], ["O", 0.211, 0.6213, 0.8458], ["O", 0.0043, 0.5135, 0.6415], ["Al", 0.1799, 0.0319, 0.6673], ["O", 0.192, 0.3689, 0.6429], ["Zr", 0.5144, 0.9826, 0.8239], ["N", 0.5097, 0.2053, 0.8411], ["O", 0.5492, 0.8178, 0.8225], ["O", 0.2154, 0.3166, 0.8544], ["Zr", 0.4696, 0.9202, 0.7531], ["O", 0.0089, 0.7028, 0.8534], ["N", 0.498, 0.5243, 0.8265], ["O", 0.6606, 0.8079, 0.9634], ["O", 0.688, 0.3411, 0.9625], ["O", 0.814, 0.6706, 0.9655], ["N", 0.0947, 0.2247, 0.7389], ["Zr", 0.6474, 0.1101, 0.9304], ["O", 0.1625, 0.6963, 0.6836], ["Zr", 0.1298, 0.7925, 0.7754], ["O", 0.6761, 0.3382, 0.6409], ["Al", 0.9844, 0.206, 0.7052], ["O", 0.5499, 0.7958, 0.7469], ["Al", 0.9238, 0.7643, 0.8231], ["O", 0.832, 0.1347, 0.9611], ["N", 0.3338, 0.6725, 0.645], ["Al", 0.1927, 0.7583, 0.8649], ["Zr", 0.9954, 0.4959, 0.8244], ["O", 0.1289, 0.8141, 0.9629], ["N", 0.8346, 0.6684, 0.6437], ["O", 0.5924, 0.0948, 0.7804], ["O", 0.1324, 0.4917, 0.9103], ["Al", 0.9838, 0.3331, 0.8985], ["Al", 0.57, 0.3978, 0.8319], ["O", 0.4994, 0.011, 0.6405], ["Zr", 0.8446, 0.8549, 0.6729], ["N", 0.806, 0.3122, 0.9115], ["Al", 0.6771, 0.5183, 0.6694], ["O", 0.824, 0.4933, 0.6871], ["O", 0.7228, 0.4766, 0.8574], ["O", 0.939, 0.633, 0.9217], ["O", 0.023, 0.0073, 0.6415], ["N", 0.7919, 0.7962, 0.8548], ["O", 0.6932, 0.0729, 0.8528], ["O", 0.1121, 0.9351, 0.7484], ["N", 0.9517, 0.6201, 0.7949], ["O", 0.3408, 0.9217, 0.851], ["Al", 0.0105, 0.6968, 0.6613], ["O", 0.1869, 0.3352, 0.9639], ["Al", 0.6456, 0.65, 0.9479], ["Zr", 0.8305, 0.0015, 0.8692], ["Zr", 0.1724, 0.6574, 0.9339], ["O", 0.972, 0.0822, 0.8347], ["O", 0.2867, 0.8518, 0.7339]]}, "structure_after_r2scan": {"lattice_angstrom": [[9.228, 5.328, 0.0], [-9.228, 5.328, 0.0], [0.0, 0.0, 45.314]], "sites_fractional": [["Si", 0.0001, 0.5041, 0.6041], ["Si", 0.1672, 0.8361, 0.6031], ["Si", 0.0042, 0.0039, 0.6053], ["Si", 0.1708, 0.3419, 0.6063], ["Si", 0.3348, 0.6699, 0.6072], ["Si", 0.333, 0.1709, 0.6037], ["Si", 0.5013, 0.5052, 0.6042], ["Si", 0.6696, 0.843, 0.6062], ["Si", 0.5001, 0.0041, 0.6043], ["Si", 0.6685, 0.3363, 0.6041], ["Si", 0.8325, 0.6694, 0.6061], ["Si", 0.8331, 0.1714, 0.6056], ["C", 0.1683, 0.6688, 0.5912], ["C", 0.3337, 0.0041, 0.5907], ["C", 0.1675, 0.1729, 0.5915], ["C", 0.3349, 0.505, 0.5912], ["C", 0.4997, 0.8367, 0.5917], ["C", 0.5016, 0.337, 0.5911], ["C", 0.6677, 0.6726, 0.5918], ["C", 0.8375, 0.0064, 0.5919], ["C", 0.6669, 0.1693, 0.5907], ["C", 0.8339, 0.5032, 0.5909], ["C", 0.9999, 0.8356, 0.5908], ["C", 0.0016, 0.3371, 0.5922], ["Si", 0.1673, 0.6666, 0.5493], ["Si", 0.3334, 0.0007, 0.549], ["Si", 0.1665, 0.168, 0.5494], ["Si", 0.3336, 0.5012, 0.5495], ["Si", 0.4996, 0.8332, 0.5498], ["Si", 0.5003, 0.3339, 0.5491], ["Si", 0.6669, 0.668, 0.5497], ["Si", 0.834, 0.001, 0.5498], ["Si", 0.6667, 0.1668, 0.5491], ["Si", 0.8335, 0.5007, 0.5492], ["Si", 0.9993, 0.8333, 0.5493], ["Si", 0.0004, 0.3336, 0.5497], ["C", 0.1667, 0.5, 0.5354], ["C", 0.3333, 0.8333, 0.5354], ["C", 0.1667, 1.0, 0.5354], ["C", 0.3333, 0.3333, 0.5354], ["C", 0.5, 0.6667, 0.5354], ["C", 0.5, 0.1667, 0.5354], ["C", 0.6667, 0.5, 0.5354], ["C", 0.8333, 0.8333, 0.5354], ["C", 0.6667, 1.0, 0.5354], ["C", 0.8333, 0.3333, 0.5354], ["C", 0.0, 0.6667, 0.5354], ["C", 0.0, 0.1667, 0.5354], ["Si", 0.1667, 0.5, 0.4936], ["Si", 0.3333, 0.8333, 0.4936], ["Si", 0.1667, 1.0, 0.4936], ["Si", 0.3333, 0.3333, 0.4936], ["Si", 0.5, 0.6667, 0.4936], ["Si", 0.5, 0.1667, 0.4936], ["Si", 0.6667, 0.5, 0.4936], ["Si", 0.8333, 0.8333, 0.4936], ["Si", 0.6667, 1.0, 0.4936], ["Si", 0.8333, 0.3333, 0.4936], ["Si", 0.0, 0.6667, 0.4936], ["Si", 0.0, 0.1667, 0.4936], ["C", 0.1667, 0.6667, 0.4797], ["C", 0.3333, 0.0, 0.4797], ["C", 0.1667, 0.1667, 0.4797], ["C", 0.3333, 0.5, 0.4797], ["C", 0.5, 0.8333, 0.4797], ["C", 0.5, 0.3333, 0.4797], ["C", 0.6667, 0.6667, 0.4797], ["C", 0.8333, 0.0, 0.4797], ["C", 0.6667, 0.1667, 0.4797], ["C", 0.8333, 0.5, 0.4797], ["C", 0.0, 0.8333, 0.4797], ["C", 0.0, 0.3333, 0.4797], ["Si", 0.1667, 0.6667, 0.4381], ["Si", 0.3333, 0.0, 0.4381], ["Si", 0.1667, 0.1667, 0.4381], ["Si", 0.3333, 0.5, 0.4381], ["Si", 0.5, 0.8333, 0.4381], ["Si", 0.5, 0.3333, 0.4381], ["Si", 0.6667, 0.6667, 0.4381], ["Si", 0.8333, 0.0, 0.4381], ["Si", 0.6667, 0.1667, 0.4381], ["Si", 0.8333, 0.5, 0.4381], ["Si", 0.0, 0.8333, 0.4381], ["Si", 0.0, 0.3333, 0.4381], ["C", 1.0, 0.5, 0.4243], ["C", 0.1667, 0.8333, 0.4243], ["C", 0.0, 0.0, 0.4243], ["C", 0.1667, 0.3333, 0.4243], ["C", 0.3333, 0.6667, 0.4243], ["C", 0.3333, 0.1667, 0.4243], ["C", 0.5, 0.5, 0.4243], ["C", 0.6667, 0.8333, 0.4243], ["C", 0.5, 1.0, 0.4243], ["C", 0.6667, 0.3333, 0.4243], ["C", 0.8333, 0.6667, 0.4243], ["C", 0.8333, 0.1667, 0.4243], ["Si", 1.0, 0.5, 0.3825], ["Si", 0.1667, 0.8333, 0.3825], ["Si", 0.0, 0.0, 0.3825], ["Si", 0.1667, 0.3333, 0.3825], ["Si", 0.3333, 0.6667, 0.3825], ["Si", 0.3333, 0.1667, 0.3825], ["Si", 0.5, 0.5, 0.3825], ["Si", 0.6667, 0.8333, 0.3825], ["Si", 0.5, 1.0, 0.3825], ["Si", 0.6667, 0.3333, 0.3825], ["Si", 0.8333, 0.6667, 0.3825], ["Si", 0.8333, 0.1667, 0.3825], ["C", 0.1667, 0.6667, 0.3686], ["C", 0.3333, 0.0, 0.3686], ["C", 0.1667, 0.1667, 0.3686], ["C", 0.3333, 0.5, 0.3686], ["C", 0.5, 0.8333, 0.3686], ["C", 0.5, 0.3333, 0.3686], ["C", 0.6667, 0.6667, 0.3686], ["C", 0.8333, 0.0, 0.3686], ["C", 0.6667, 0.1667, 0.3686], ["C", 0.8333, 0.5, 0.3686], ["C", 0.0, 0.8333, 0.3686], ["C", 0.0, 0.3333, 0.3686], ["H", 0.1667, 0.6667, 0.345], ["H", 0.3333, 0.0, 0.345], ["H", 0.1667, 0.1667, 0.345], ["H", 0.3333, 0.5, 0.345], ["H", 0.5, 0.8333, 0.345], ["H", 0.5, 0.3333, 0.345], ["H", 0.6667, 0.6667, 0.345], ["H", 0.8333, 0.0, 0.345], ["H", 0.6667, 0.1667, 0.345], ["H", 0.8333, 0.5, 0.345], ["H", 0.0, 0.8333, 0.345], ["H", 0.0, 0.3333, 0.345], ["Si", 0.9979, 0.4947, 0.0005], ["Si", 0.1596, 0.8261, 0.9992], ["Si", 0.9973, 0.9941, 0.9997], ["Si", 0.1675, 0.3295, 0.9993], ["Si", 0.3315, 0.6643, 0.9995], ["Si", 0.332, 0.1629, 0.9993], ["Si", 0.496, 0.4939, 0.0021], ["Si", 0.6621, 0.8257, 0.9994], ["Si", 0.4991, 0.9965, 0.999], ["Si", 0.6684, 0.3299, 0.9989], ["Si", 0.8278, 0.6623, 0.0022], ["Si", 0.8331, 0.1564, 0.9979], ["C", 0.164, 0.6628, 0.0136], ["C", 0.3296, 0.994, 0.0122], ["C", 0.1637, 0.161, 0.0136], ["C", 0.3314, 0.4977, 0.0141], ["C", 0.4987, 0.8303, 0.0133], ["C", 0.5007, 0.3288, 0.0138], ["C", 0.662, 0.6611, 0.0149], ["C", 0.8306, 0.9927, 0.0133], ["C", 0.668, 0.1632, 0.0126], ["C", 0.8321, 0.4971, 0.0139], ["C", 0.9969, 0.8291, 0.0141], ["C", 0.9979, 0.327, 0.0125], ["Si", 0.1663, 0.6663, 0.0553], ["Si", 0.3324, 0.9987, 0.0547], ["Si", 0.1658, 0.1654, 0.0552], ["Si", 0.3328, 0.4998, 0.0555], ["Si", 0.4999, 0.8329, 0.0551], ["Si", 0.5004, 0.3323, 0.0554], ["Si", 0.6655, 0.6658, 0.0561], ["Si", 0.8327, 0.9989, 0.0551], ["Si", 0.6673, 0.1661, 0.0548], ["Si", 0.8329, 0.4993, 0.0556], ["Si", 0.9999, 0.833, 0.0557], ["Si", 0.9994, 0.3316, 0.0549], ["C", 0.1667, 0.5, 0.0693], ["C", 0.3333, 0.8333, 0.0693], ["C", 0.1667, 1.0, 0.0693], ["C", 0.3333, 0.3333, 0.0693], ["C", 0.5, 0.6667, 0.0693], ["C", 0.5, 0.1667, 0.0693], ["C", 0.6667, 0.5, 0.0693], ["C", 0.8333, 0.8333, 0.0693], ["C", 0.6667, 1.0, 0.0693], ["C", 0.8333, 0.3333, 0.0693], ["C", 0.0, 0.6667, 0.0693], ["C", 0.0, 0.1667, 0.0693], ["Si", 0.1667, 0.5, 0.1111], ["Si", 0.3333, 0.8333, 0.1111], ["Si", 0.1667, 1.0, 0.1111], ["Si", 0.3333, 0.3333, 0.1111], ["Si", 0.5, 0.6667, 0.1111], ["Si", 0.5, 0.1667, 0.1111], ["Si", 0.6667, 0.5, 0.1111], ["Si", 0.8333, 0.8333, 0.1111], ["Si", 0.6667, 1.0, 0.1111], ["Si", 0.8333, 0.3333, 0.1111], ["Si", 0.0, 0.6667, 0.1111], ["Si", 0.0, 0.1667, 0.1111], ["C", 0.1667, 0.6667, 0.125], ["C", 0.3333, 0.0, 0.125], ["C", 0.1667, 0.1667, 0.125], ["C", 0.3333, 0.5, 0.125], ["C", 0.5, 0.8333, 0.125], ["C", 0.5, 0.3333, 0.125], ["C", 0.6667, 0.6667, 0.125], ["C", 0.8333, 0.0, 0.125], ["C", 0.6667, 0.1667, 0.125], ["C", 0.8333, 0.5, 0.125], ["C", 0.0, 0.8333, 0.125], ["C", 0.0, 0.3333, 0.125], ["Si", 0.1667, 0.6667, 0.1667], ["Si", 0.3333, 0.0, 0.1667], ["Si", 0.1667, 0.1667, 0.1667], ["Si", 0.3333, 0.5, 0.1667], ["Si", 0.5, 0.8333, 0.1667], ["Si", 0.5, 0.3333, 0.1667], ["Si", 0.6667, 0.6667, 0.1667], ["Si", 0.8333, 0.0, 0.1667], ["Si", 0.6667, 0.1667, 0.1667], ["Si", 0.8333, 0.5, 0.1667], ["Si", 0.0, 0.8333, 0.1667], ["Si", 0.0, 0.3333, 0.1667], ["C", 1.0, 0.5, 0.1805], ["C", 0.1667, 0.8333, 0.1805], ["C", 0.0, 0.0, 0.1805], ["C", 0.1667, 0.3333, 0.1805], ["C", 0.3333, 0.6667, 0.1805], ["C", 0.3333, 0.1667, 0.1805], ["C", 0.5, 0.5, 0.1805], ["C", 0.6667, 0.8333, 0.1805], ["C", 0.5, 1.0, 0.1805], ["C", 0.6667, 0.3333, 0.1805], ["C", 0.8333, 0.6667, 0.1805], ["C", 0.8333, 0.1667, 0.1805], ["Si", 1.0, 0.5, 0.2223], ["Si", 0.1667, 0.8333, 0.2223], ["Si", 0.0, 0.0, 0.2223], ["Si", 0.1667, 0.3333, 0.2223], ["Si", 0.3333, 0.6667, 0.2223], ["Si", 0.3333, 0.1667, 0.2223], ["Si", 0.5, 0.5, 0.2223], ["Si", 0.6667, 0.8333, 0.2223], ["Si", 0.5, 1.0, 0.2223], ["Si", 0.6667, 0.3333, 0.2223], ["Si", 0.8333, 0.6667, 0.2223], ["Si", 0.8333, 0.1667, 0.2223], ["C", 0.1667, 0.6667, 0.2362], ["C", 0.3333, 0.0, 0.2362], ["C", 0.1667, 0.1667, 0.2362], ["C", 0.3333, 0.5, 0.2362], ["C", 0.5, 0.8333, 0.2362], ["C", 0.5, 0.3333, 0.2362], ["C", 0.6667, 0.6667, 0.2362], ["C", 0.8333, 0.0, 0.2362], ["C", 0.6667, 0.1667, 0.2362], ["C", 0.8333, 0.5, 0.2362], ["C", 0.0, 0.8333, 0.2362], ["C", 0.0, 0.3333, 0.2362], ["H", 0.1667, 0.6667, 0.2598], ["H", 0.3333, 0.0, 0.2598], ["H", 0.1667, 0.1667, 0.2598], ["H", 0.3333, 0.5, 0.2598], ["H", 0.5, 0.8333, 0.2598], ["H", 0.5, 0.3333, 0.2598], ["H", 0.6667, 0.6667, 0.2598], ["H", 0.8333, 0.0, 0.2598], ["H", 0.6667, 0.1667, 0.2598], ["H", 0.8333, 0.5, 0.2598], ["H", 0.0, 0.8333, 0.2598], ["H", 0.0, 0.3333, 0.2598], ["Al", 0.1847, 0.3282, 0.7726], ["Al", 0.4571, 0.3447, 0.768], ["Al", 0.2007, 0.2054, 0.8896], ["O", 0.3394, 0.1817, 0.9641], ["O", 0.9861, 0.9708, 0.9628], ["Al", 0.3449, 0.3484, 0.6628], ["Zr", 0.1705, 0.0942, 0.8288], ["O", 0.2351, 0.7855, 0.9015], ["Al", 0.1478, 0.5151, 0.6668], ["N", 0.2544, 0.2126, 0.7896], ["O", 0.4967, 0.5006, 0.641], ["O", 0.9805, 0.639, 0.7364], ["O", 0.8105, 0.3013, 0.8137], ["N", 0.7907, 0.6806, 0.7953], ["Zr", 0.8094, 0.6362, 0.8855], ["O", 0.993, 0.4947, 0.9641], ["O", 0.6605, 0.171, 0.684], ["N", 0.6733, 0.8617, 0.6438], ["O", 0.5036, 0.3372, 0.6803], ["O", 0.3573, 0.441, 0.7536], ["O", 0.5091, 0.0022, 0.9633], ["Zr", 0.7184, 0.2445, 0.8658], ["O", 0.1566, 0.423, 0.8007], ["O", 0.3411, 0.3215, 0.9108], ["O", 0.8196, 0.1807, 0.6419], ["O", 0.3605, 0.2126, 0.7377], ["O", 0.3278, 0.1753, 0.6406], ["O", 0.4961, 0.4927, 0.9647], ["O", 0.5359, 0.0978, 0.896], ["Zr", 0.3189, 0.4799, 0.8344], ["O", 0.2371, 0.07, 0.872], ["Al", 0.5016, 0.1716, 0.669], ["Al", 0.1101, 0.801, 0.7172], ["O", 0.5931, 0.3361, 0.7901], ["Zr", 0.5357, 0.5996, 0.7275], ["O", 0.5022, 0.8619, 0.6871], ["Al", 0.6769, 0.0206, 0.6678], ["Al", 0.2789, 0.3039, 0.7186], ["O", 0.7347, 0.975, 0.9119], ["Al", 0.8432, 0.4351, 0.9393], ["O", 0.8003, 0.3792, 0.7522], ["Al", 0.9051, 0.4619, 0.7197], ["O", 0.6256, 0.5018, 0.748], ["O", 0.8408, 0.0366, 0.6906], ["O", 0.359, 0.8386, 0.7879], ["Al", 0.8039, 0.5553, 0.77], ["N", 0.0284, 0.8528, 0.6874], ["Al", 0.3369, 0.3292, 0.9478], ["N", 0.0106, 0.1482, 0.9007], ["O", 0.9118, 0.8571, 0.9129], ["O", 0.352, 0.4647, 0.6959], ["Al", 0.1825, 0.0993, 0.7551], ["O", 0.3336, 0.0098, 0.6813], ["O", 0.9468, 0.339, 0.8619], ["Al", 0.8222, 0.3283, 0.6663], ["Al", 0.6615, 0.688, 0.8207], ["Al", 0.7056, 0.2588, 0.782], ["N", 0.9895, 0.3701, 0.6936], ["Al", 0.5159, 0.7162, 0.665], ["O", 0.3222, 0.6685, 0.9637], ["Al", 0.3971, 0.0562, 0.87], ["O", 0.1694, 0.8342, 0.6397], ["O", 0.1908, 0.1915, 0.6857], ["N", 0.6459, 0.6665, 0.6879], ["O", 0.6508, 0.5976, 0.9116], ["O", 0.1081, 0.8906, 0.8117], ["Al", 0.9727, 0.7956, 0.9434], ["Al", 0.9031, 0.0222, 0.9328], ["Al", 0.336, 0.8451, 0.6664], ["O", 0.2212, 0.5949, 0.8476], ["O", 0.9995, 0.5062, 0.6416], ["Al", 0.1745, 0.0239, 0.6673], ["O", 0.1903, 0.3656, 0.643], ["Zr", 0.5259, 0.9493, 0.8224], ["N", 0.5183, 0.1741, 0.8403], ["O", 0.5616, 0.7853, 0.8208], ["O", 0.2279, 0.2946, 0.854], ["Zr", 0.4714, 0.8996, 0.7489], ["O", 0.0142, 0.6679, 0.8534], ["N", 0.5094, 0.496, 0.826], ["O", 0.6585, 0.8031, 0.9635], ["O", 0.6906, 0.3379, 0.9626], ["O", 0.8132, 0.6682, 0.9652], ["N", 0.0972, 0.2128, 0.739], ["Zr", 0.6532, 0.0921, 0.931], ["O", 0.1522, 0.6862, 0.6842], ["Zr", 0.1467, 0.7816, 0.7775], ["O", 0.6728, 0.3366, 0.6409], ["Al", 0.9961, 0.2002, 0.704], ["O", 0.5445, 0.7684, 0.7468], ["Al", 0.9341, 0.7308, 0.8234], ["O", 0.8341, 0.1297, 0.9614], ["N", 0.3324, 0.6707, 0.6464], ["Al", 0.1994, 0.732, 0.8651], ["Zr", 0.0093, 0.4692, 0.8249], ["O", 0.1266, 0.805, 0.9626], ["N", 0.8324, 0.6635, 0.644], ["O", 0.6065, 0.0689, 0.7768], ["O", 0.1307, 0.4808, 0.911], ["Al", 0.9904, 0.3161, 0.899], ["Al", 0.5766, 0.3659, 0.8302], ["O", 0.4958, 0.0094, 0.6411], ["Zr", 0.8407, 0.8481, 0.6729], ["N", 0.8102, 0.2946, 0.9117], ["Al", 0.6694, 0.5073, 0.6677], ["O", 0.818, 0.4835, 0.6867], ["O", 0.7218, 0.4458, 0.8583], ["O", 0.9347, 0.6171, 0.9217], ["O", 0.0189, 0.9998, 0.6415], ["N", 0.8063, 0.7699, 0.8527], ["O", 0.7009, 0.0415, 0.8522], ["O", 0.1116, 0.9179, 0.7487], ["N", 0.9878, 0.601, 0.7948], ["O", 0.3521, 0.8905, 0.85], ["Al", 0.0066, 0.6923, 0.6621], ["O", 0.188, 0.332, 0.964], ["Al", 0.6456, 0.647, 0.9475], ["Zr", 0.8393, 0.9727, 0.8699], ["Zr", 0.1726, 0.648, 0.9344], ["O", 0.9806, 0.0605, 0.8361], ["O", 0.2709, 0.8172, 0.7347]]}, "definitions": "The barrier for holes is the channel's valence edge less the insulator's, and that for electrons is the insulator's conduction edge less the channel's. By our own rule, the glass's valence edge passes over one filled level for every 20 anions, which in oxides usually puts it 0.2 to 0.7 eV under the highest, and with nitrogen can put it further. Its conduction edge passes over up to as many empty levels that are spread over fewer than ten atoms.", "run_times": ["r²SCAN and HSE06 on the channel's crystal (8 atoms): 8 s on 16 vCPUs (Intel Xeon).", "melt, quench and vibrations of the glass with PET-MAD, 6 runs (115 atoms): 2,243 to 3,361 s each on 4 vCPUs (AMD EPYC).", "r²SCAN relaxation of the glass in the DFT code, 6 runs (115 atoms): 124 to 427 s each on 16 vCPUs (AMD EPYC).", "levels of the glass in the DFT code, once with HSE06 and twice with dielectric-dependent PBE0, 6 runs (115 atoms): 169 to 324 s each on 16 vCPUs (AMD EPYC, Intel Xeon).", "melt and quench of the insulator on the channel with PET-MAD, 10 runs (289 atoms): 1,290 to 4,561 s each on 16 vCPUs (AMD EPYC).", "r²SCAN relaxation of the stack in the DFT code, 10 runs (385 atoms): 181 to 527 s each on 16 vCPUs (AMD EPYC, Intel Xeon)."]}